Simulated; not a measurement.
{"formula": "Mo2FeB2", "space_group": "P4/mbm", "property": "phonon spectrum", "method": {"name": "harmonic phonons by finite displacements in r²SCAN", "program": "The DFT code for the forces and phonopy 4.13 for the interpolation, with our own scripts for the force constants and sums", "known_error": "In our tests on crystals that r²SCAN makes magnetic metals, the highest optical frequency at Γ, without any longitudinal shift, was typically 4% from the measured one and at worst 19% (12 crystals), but it gave a stable ferromagnet (hcp Co) a large imaginary mode in two programs."}, "notes": ["The force constants are from frozen waves at 9 distinct wavevectors, on a superlattice that is at least 11 Å across.", "The electrons are smeared by 0.15 eV, which weakens any anomaly that comes from the Fermi surface.", "The sums over the modes are given whether or not the crystal survives to each temperature, and leave out anharmonicity, thermal expansion, the electrons' part and the spins' part.", "The k-points can move a metal's low modes far: in our tests a denser mesh raised one by half in one metal, and made a large imaginary one real in another.", "An instability that the Fermi surface causes between the calculated wavevectors could be missed, as could a weak one to a uniform strain.", "The Debye temperature is that of a Debye spectrum with the same mean frequency, and can lie far from the usual one, which rests on the sound waves.", "The dispersion's lines are in the reciprocal axes of the conventional cell, and run from Γ up to the wave that doubles the primitive cell. A point with * is interpolated, which is least sure for the lowest branches, and can make a real mode imaginary.", "The remaining notes are on the crystal's structure and ground state.", "r²SCAN can give a metal moments that are too large, or that the real one lacks, and can choose the wrong order."], "caution": "The crystal's structure or ground state is in some doubt; see the notes after the results.", "values": {"has_imaginary_modes": false, "highest_frequency_cm-1": 745, "optical_frequencies_at_gamma_cm-1": [192, 211, 211, 212, 214, 214, 225, 230, 234, 241, 271, 271, 283, 291, 291, 478, 478, 501, 508, 552, 552, 557, 563, 563, 585, 659, 745], "frequencies_at_zone_boundary_cm-1": {"Z": [121, 185, 185, 197, 197, 197, 222, 228, 236, 236, 243, 243, 252, 252, 256, 278, 278, 285, 471, 476, 476, 510, 510, 510, 583, 623, 623, 652, 662, 706], "X": [127, 127, 140, 140, 184, 184, 195, 195, 213, 213, 241, 241, 255, 255, 278, 278, 291, 291, 500, 500, 509, 509, 514, 514, 563, 563, 574, 574, 709, 709], "A": [139, 139, 191, 191, 210, 210, 213, 213, 227, 227, 257, 257, 257, 257, 269, 269, 298, 298, 474, 474, 493, 493, 504, 504, 618, 618, 619, 619, 691, 691], "M": [148, 148, 151, 151, 173, 173, 183, 183, 229, 229, 246, 246, 249, 249, 281, 281, 282, 282, 455, 455, 514, 514, 548, 548, 559, 559, 581, 581, 712, 712], "R": [152, 152, 196, 196, 208, 208, 215, 215, 225, 225, 245, 245, 266, 266, 270, 270, 281, 281, 475, 475, 486, 486, 510, 510, 605, 605, 632, 632, 688, 688]}, "dispersion_cm-1": {"(ζ, 0, 0)": {"ζ = 0": [0, 0, 0, 192, 211, 211, 212, 214, 214, 225, 230, 234, 241, 271, 271, 283, 291, 291, 478, 478, 501, 508, 552, 552, 557, 563, 563, 585, 659, 745], "ζ = 1/4*": [67, 76, 103, 175, 187, 197, 202, 213, 214, 228, 235, 242, 243, 269, 275, 276, 291, 292, 482, 486, 505, 510, 533, 541, 560, 563, 565, 582, 677, 735], "ζ = 1/2": [127, 127, 140, 140, 184, 184, 195, 195, 213, 213, 241, 241, 255, 255, 278, 278, 291, 291, 500, 500, 509, 509, 514, 514, 563, 563, 574, 574, 709, 709]}, "(ζ, ζ, 0)": {"ζ = 0": [0, 0, 0, 192, 211, 211, 212, 214, 214, 225, 230, 234, 241, 271, 271, 283, 291, 291, 478, 478, 501, 508, 552, 552, 557, 563, 563, 585, 659, 745], "ζ = 1/4*": [78, 104, 148, 169, 178, 189, 194, 195, 213, 231, 240, 243, 248, 263, 275, 278, 287, 292, 465, 501, 508, 511, 513, 550, 561, 561, 570, 582, 688, 729], "ζ = 1/2": [148, 148, 151, 151, 173, 173, 183, 183, 229, 229, 246, 246, 249, 249, 281, 281, 282, 282, 455, 455, 514, 514, 548, 548, 559, 559, 581, 581, 712, 712]}, "(0, 0, ζ)": {"ζ = 0": [0, 0, 0, 192, 211, 211, 212, 214, 214, 225, 230, 234, 241, 271, 271, 283, 291, 291, 478, 478, 501, 508, 552, 552, 557, 563, 563, 585, 659, 745], "ζ = 1/4": [131, 131, 170, 170, 204, 207, 207, 216, 219, 219, 227, 257, 266, 269, 269, 269, 284, 284, 473, 473, 487, 505, 522, 522, 588, 592, 592, 606, 687, 705], "ζ = 1/2": [121, 185, 185, 197, 197, 197, 222, 228, 236, 236, 243, 243, 252, 252, 256, 278, 278, 285, 471, 476, 476, 510, 510, 510, 583, 623, 623, 652, 662, 706]}}, "density_of_states": {"bin_width_cm-1": 40, "percent_of_modes": [0, 0, 1, 6, 10, 18, 18, 6, 0, 0, 0, 5, 13, 2, 9, 4, 1, 6, 1]}, "mean_frequency_cm-1": 358, "mean_frequency_by_element_cm-1": {"Mo": 222, "Fe": 240, "B": 553}, "debye_temperature_of_the_mean_frequency_K": 687, "widest_gap_cm-1": 157, "branch_groups": [{"branches": 18, "range_cm-1": [0, 298], "kinetic_energy_percent": {"Mo": 65, "Fe": 33}}, {"branches": 10, "range_cm-1": [455, 652], "kinetic_energy_percent": {"B": 97}}, {"branches": 2, "range_cm-1": [659, 745], "kinetic_energy_percent": {"B": 99}}], "zero_point_energy_meV_per_atom": 66.6, "vibrational_free_energy_meV_per_atom": {"50 K": 67, "100 K": 66, "200 K": 58, "298 K": 44, "600 K": -38, "1000 K": -201}, "vibrational_entropy_J_per_K_mol_atoms": {"50 K": 0.4, "100 K": 3.2, "200 K": 11.0, "298 K": 17.8, "600 K": 32.9, "1000 K": 45.0}, "isochoric_heat_capacity_J_per_K_mol_atoms": {"50 K": 1.6, "100 K": 7.2, "200 K": 15.1, "298 K": 19.2, "600 K": 23.2, "1000 K": 24.3}, "isochoric_specific_heat_at_298_K_J_per_g_K": 0.356, "mean_on_site_force_constant_N_per_m": {"Mo": 304, "Fe": 202, "B": 201}, "rms_displacement_along_one_axis_at_298_K_Å": {"Mo": 0.047, "Fe": 0.057, "B": 0.063}, "rms_displacement_along_one_axis_at_0_K_Å": {"Mo": 0.029, "Fe": 0.037, "B": 0.055}, "rms_displacement_by_axis_at_298_K_Å": {"Mo": {"c": 0.046, "perpendicular to c": 0.047}, "Fe": {"c": 0.065, "perpendicular to c": 0.052}, "B": {"c": 0.06, "perpendicular to c": 0.065}}}, "structure": {"cell": {"a": 5.797, "c": 3.13}, "sites": [["Mo", "4g", 0.1775, 0.6775, 0], ["Fe", "2b", 0, 0, 0.5], ["B", "4h", 0.3889, 0.8889, 0.5]], "relaxed_in": "r²SCAN", "starting_structure": "a calculated one from the Materials Project"}, "ground_state": {"method": "r²SCAN", "program": "dft", "energy_above_hull_meV_per_atom": 0, "magnetic_order": "antiferromagnetic"}, "notes_on_the_results": {"notes": ["The zone's boundary is listed only where a wave doubles the cell. The softest mode there has 65% of its kinetic energy on Fe and 35% on Mo. Fe moves furthest.", "The forces are those of its calculated antiferromagnetic order at 0 K.", "The remaining notes are on the crystal's structure and ground state.", "Learned potentials relaxed some other structures of this formula and put them higher, and DFT didn't calculate them, so one may still be lower."]}, "run_times": {"this_property": ["r²SCAN single point, 35 runs (spin-polarised): from 27 s (20 atoms, 432 k-points) to 5.5 min (40 atoms, 216 k-points) on 16 vCPUs (AMD EPYC), summing to 2.0 h.", "phonopy, phonon spectrum and thermal properties from given force constants (10 atoms): 2 s on 4 vCPUs (AMD EPYC).", "phonopy, phonon density of states from given force constants (10 atoms): 2 s on 4 vCPUs (AMD EPYC).", "phonopy, phonon dispersion from given force constants (10 atoms): 2 s on 4 vCPUs (AMD EPYC).", "Together these used 32 vCPU-hours."]}}